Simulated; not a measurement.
{"series": "Permittivity and gap: rutile TiO₂ with 1 M for Ti and 2 interstitial H in 16 formula units, in the lowest arrangement found, stress-free", "what_changes": "M", "about": "These values are gathered from the members' own records, and the series may have further members that aren't given here. A pair of members is compared in the methods that have both. The methods disagree on it if two put it in opposite orders, each by more than any stated margin, and it's otherwise too close to tell if one is within that margin. Signs are counted likewise. A percentage is null where the mean size is within the margin. Agreement between methods doesn't show that they're right.", "quantities": [{"quantity": "1000 over the mean static permittivity", "methods_and_checks": ["DFT in VASP at 0 K, in small ordered cells, from structures that the learned potential PET-MAD proposed. Each functional has its own relaxations. A ferroelectric cell's permittivity is that of one frozen domain. So a dopant or strain that makes it more polar can lower it here, and yet raise it at room temperature, by bringing the Curie point nearer. No such permittivity has a check against measurements. Of the checks against measurements that bear on such cells, r²SCAN+rVV10 passed 1 and missed 3, as the members' records say. It missed the check of changes with doping and alloying. A doped cell is one arrangement in one shape of cell, either of which can decide the sign of a change. Undoped rutile TiO₂ is much too soft here. Its permittivity in r²SCAN+rVV10 is about 270 along a and 440 along c, against a measured 90 and 167 at room temperature, and 115 and 251 at 4 K (Samara and Peercy). So it probably turns polar too readily with strain or dopants. In PBEsol even the stress-free crystal distorts, by its vibration at (½, ½, ¼), which the real one doesn't."], "members": [{"member": "Ba", "note": "By formal charges, its ions' shifts give a polarisation in µC/cm² of 11.4 in r²SCAN+rVV10, 20.7 in PBEsol and 9.1 in the LDA. The rutile cell ends in another form in PBEsol than in r²SCAN+rVV10 and the LDA, so their values are for different structures, in which some distances differ by about 1.3 Å or more, even at one volume. Its own record lists a doubt.", "r²SCAN+rVV10": 9.0, "PBEsol": 10.0, "LDA": 8.3}, {"member": "Be", "note": "By formal charges, its ions' shifts give a polarisation in µC/cm² of 14.8 in r²SCAN+rVV10, 15.2 in PBEsol and 15.5 in the LDA. Its own record lists a doubt.", "r²SCAN+rVV10": 7.8, "PBEsol": 5.8, "LDA": 8.8}, {"member": "Ca", "note": "By formal charges, its ions' shifts give a polarisation in µC/cm² of 5.4 in r²SCAN+rVV10, 6.4 in PBEsol and 4.4 in the LDA. Its own record lists a doubt.", "r²SCAN+rVV10": 8.2, "PBEsol": 7.0, "LDA": 9.1}, {"member": "Mg", "note": "By formal charges, its ions' shifts give a polarisation in µC/cm² of 0 in r²SCAN+rVV10, 1.4 in PBEsol and 0 in the LDA. Its own record lists a doubt.", "r²SCAN+rVV10": 5.2, "PBEsol": 2.8, "LDA": 7.3}, {"member": "Pb", "note": "By formal charges, its ions' shifts give a polarisation in µC/cm² of 6.7 in r²SCAN+rVV10, 7.8 in PBEsol and 5.3 in the LDA. Its own record lists a doubt.", "r²SCAN+rVV10": 7.7, "PBEsol": 6.5, "LDA": 8.6}, {"member": "Sr", "note": "By formal charges, its ions' shifts give a polarisation in µC/cm² of 8.5 in r²SCAN+rVV10, 9.5 in PBEsol and 7.2 in the LDA. Its own record lists a doubt.", "r²SCAN+rVV10": 8.4, "PBEsol": 7.4, "LDA": 9.1}, {"member": "Zn", "note": "By formal charges, its ions' shifts give a polarisation in µC/cm² of 0 in r²SCAN+rVV10, 1.7 in PBEsol and 0 in the LDA. Its own record lists a doubt.", "r²SCAN+rVV10": 4.8, "PBEsol": 3.3, "LDA": 7.3}], "agreement": {"margin": 0.3, "all methods": {"on_each_member's_sign": {"agree": 7, "disagree": 0}, "on_each_pair's_order": {"agree": 12, "disagree": 4, "too_close_to_tell": 5}}, "PBEsol against r²SCAN+rVV10": {"on_each_member's_sign": {"agree": 7, "disagree": 0}, "on_each_pair's_order": {"agree": 18, "disagree": 1, "too_close_to_tell": 2}, "mean_difference": -1.19, "mean_absolute_difference_as_percent_of_the_mean_size": 20.2, "mean_absolute_difference_in_changes_between_members_as_percent_of_their_mean_size": 64.1}, "LDA against r²SCAN+rVV10": {"on_each_member's_sign": {"agree": 7, "disagree": 0}, "on_each_pair's_order": {"agree": 12, "disagree": 3, "too_close_to_tell": 6}, "mean_difference": 1.06, "mean_absolute_difference_as_percent_of_the_mean_size": 17.2, "mean_absolute_difference_in_changes_between_members_as_percent_of_their_mean_size": 64.1}}}, {"quantity": "the permittivity between fields of ±1 MV/cm along the most polarisable axis", "methods_and_checks": ["DFT in VASP at 0 K, in small ordered cells, from structures that the learned potential PET-MAD proposed. Each functional has its own relaxations. Of the checks against measurements that bear on such cells, r²SCAN+rVV10 passed none and missed 1, as the members' records say. A doped cell is one arrangement in one shape of cell, either of which can decide the sign of a change."], "members": [{"member": "Ba", "note": "The rutile cell ends in another form in PBEsol than in r²SCAN+rVV10 and the LDA, so their values are for different structures, in which some distances differ by about 1.3 Å or more, even at one volume. Its own record lists a doubt.", "r²SCAN+rVV10": 139.0, "PBEsol": 110.0, "LDA": 143.0}, {"member": "Be", "note": "Its own record lists a doubt.", "r²SCAN+rVV10": 170.0, "PBEsol": 219.0, "LDA": 153.0}, {"member": "Ca", "note": "Its own record lists a doubt.", "r²SCAN+rVV10": 153.0, "PBEsol": 190.0, "LDA": 139.0}, {"member": "Mg", "note": "Its own record lists a doubt.", "r²SCAN+rVV10": 210.0, "PBEsol": 270.0, "LDA": 183.0}, {"member": "Pb", "note": "Its own record lists a doubt.", "r²SCAN+rVV10": 158.0, "PBEsol": 193.0, "LDA": 149.0}, {"member": "Sr", "note": "Its own record lists a doubt.", "r²SCAN+rVV10": 144.0, "PBEsol": 171.0, "LDA": 134.0}, {"member": "Zn", "note": "The field switches it in PBEsol. Its own record lists a doubt.", "r²SCAN+rVV10": 207.0, "PBEsol": 263.0, "LDA": 180.0}], "agreement": {"margin": 5.5, "all methods": {"on_each_member's_sign": {"agree": 7, "disagree": 0}, "on_each_pair's_order": {"agree": 15, "disagree": 1, "too_close_to_tell": 5}}, "PBEsol against r²SCAN+rVV10": {"on_each_member's_sign": {"agree": 7, "disagree": 0}, "on_each_pair's_order": {"agree": 18, "disagree": 0, "too_close_to_tell": 3}, "mean_difference": 33.6, "mean_absolute_difference_as_percent_of_the_mean_size": 24.8, "mean_absolute_difference_in_changes_between_members_as_percent_of_their_mean_size": 95.2}, "LDA against r²SCAN+rVV10": {"on_each_member's_sign": {"agree": 7, "disagree": 0}, "on_each_pair's_order": {"agree": 15, "disagree": 0, "too_close_to_tell": 6}, "mean_difference": -14.3, "mean_absolute_difference_as_percent_of_the_mean_size": 9.1, "mean_absolute_difference_in_changes_between_members_as_percent_of_their_mean_size": 38.2}}}, {"quantity": "the gap, in eV", "methods_and_checks": ["DFT in VASP at 0 K, in small ordered cells, from structures that the learned potential PET-MAD proposed. Each functional has its own relaxations, but for the hybrids and any G₀W₀, which are on the r²SCAN+rVV10 structures. Of the checks against measurements that bear on such cells, HSE06 passed 1 and missed none, as the members' records say. A doped cell is one arrangement in one shape of cell, either of which can decide the sign of a change."], "members": [{"member": "Ba", "note": "The rutile cell ends in another form in PBEsol than in r²SCAN+rVV10 and the LDA, so their values are for different structures, in which some distances differ by about 1.3 Å or more, even at one volume. Its own record lists a doubt.", "r²SCAN+rVV10": 2.45, "PBEsol": 2.2, "LDA": 2.02, "HSE06": 3.59, "dielectric-dependent hybrid": 3.35}, {"member": "Be", "note": "Its own record lists a doubt.", "r²SCAN+rVV10": 2.36, "PBEsol": 2.0, "LDA": 1.96, "HSE06": 3.56, "dielectric-dependent hybrid": 3.29}, {"member": "Ca", "note": "Its own record lists a doubt.", "r²SCAN+rVV10": 2.39, "PBEsol": 2.07, "LDA": 2.05, "HSE06": 3.58, "dielectric-dependent hybrid": 3.32}, {"member": "Mg", "note": "Its own record lists a doubt.", "r²SCAN+rVV10": 2.41, "PBEsol": 2.07, "LDA": 2.07, "HSE06": 3.61, "dielectric-dependent hybrid": 3.33}, {"member": "Pb", "note": "Its own record lists a doubt.", "r²SCAN+rVV10": 1.09, "PBEsol": 0.99, "LDA": 0.78, "HSE06": 1.84, "dielectric-dependent hybrid": 1.8}, {"member": "Sr", "note": "Its own record lists a doubt.", "r²SCAN+rVV10": 2.42, "PBEsol": 2.08, "LDA": 2.04, "HSE06": 3.58, "dielectric-dependent hybrid": 3.34}, {"member": "Zn", "note": "Its own record lists a doubt.", "r²SCAN+rVV10": 2.42, "PBEsol": 2.08, "LDA": 2.08, "HSE06": 3.61, "dielectric-dependent hybrid": 3.31}], "agreement": {"margin": 0.02, "all methods": {"on_each_member's_sign": {"agree": 7, "disagree": 0}, "on_each_pair's_order": {"agree": 8, "disagree": 4, "too_close_to_tell": 9}}, "PBEsol against r²SCAN+rVV10": {"on_each_member's_sign": {"agree": 7, "disagree": 0}, "on_each_pair's_order": {"agree": 15, "disagree": 0, "too_close_to_tell": 6}, "mean_difference": -0.293, "mean_absolute_difference_as_percent_of_the_mean_size": 13.2, "mean_absolute_difference_in_changes_between_members_as_percent_of_their_mean_size": 23.2}, "LDA against r²SCAN+rVV10": {"on_each_member's_sign": {"agree": 7, "disagree": 0}, "on_each_pair's_order": {"agree": 12, "disagree": 3, "too_close_to_tell": 6}, "mean_difference": -0.363, "mean_absolute_difference_as_percent_of_the_mean_size": 16.3, "mean_absolute_difference_in_changes_between_members_as_percent_of_their_mean_size": 12.3}, "HSE06 against r²SCAN+rVV10": {"on_each_member's_sign": {"agree": 7, "disagree": 0}, "on_each_pair's_order": {"agree": 10, "disagree": 0, "too_close_to_tell": 11}, "mean_difference": 1.12, "mean_absolute_difference_as_percent_of_the_mean_size": 50.4, "mean_absolute_difference_in_changes_between_members_as_percent_of_their_mean_size": 35.5}, "dielectric-dependent hybrid against r²SCAN+rVV10": {"on_each_member's_sign": {"agree": 7, "disagree": 0}, "on_each_pair's_order": {"agree": 12, "disagree": 0, "too_close_to_tell": 9}, "mean_difference": 0.886, "mean_absolute_difference_as_percent_of_the_mean_size": 39.9, "mean_absolute_difference_in_changes_between_members_as_percent_of_their_mean_size": 18.0}}}]}